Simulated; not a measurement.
{"formula": "Cd2(SO4)(OH)2", "space_group": "C2/c", "property": "point defect", "of": {"defect": "C on O's site", "site": ["O", "8f", 0.1093, 0.4248, 0.4058]}, "method": {"name": "HSE06 supercell at one k-point, with the atoms held where r²SCAN left them after a search in PBEsol, and corrected for its size", "program": "VASP 6.6.1, with our DFT code for the band gap and the permittivities, and pydefect 0.10.1 for the correction"}, "notes": ["The remaining notes are on the crystal's structure and ground state.", "The gap in r²SCAN is typically 20 to 30% too narrow, by our tests."], "caution": "Some of these results are doubtful; see the notes after them.", "structure": {"cell": {"a": 11.602, "b": 7.753, "c": 6.485, "beta": 116.74}, "sites": [["Cd", "8f", 0.2487, 0.0974, 0.1866], ["H", "8f", 0.0904, 0.1398, 0.6931], ["S", "4e", 0, 0.3132, 0.25], ["O", "8f", 0.0417, 0.2056, 0.108], ["O", "8f", 0.1093, 0.4248, 0.4058], ["O", "8f", 0.1816, 0.1335, 0.7995]], "relaxed_in": "r²SCAN", "starting_structure": "a calculated one from the Materials Project"}, "values": {"host_band_gap_eV": 4.57, "stable_charges": null, "transition_levels": [{"charges": "+2/+1", "above_valence_band_eV": 2.36, "below_conduction_band_eV": 2.21}, {"charges": "+1/-1", "above_valence_band_eV": null, "below_conduction_band_eV": null}, {"charges": "-1/-2", "above_valence_band_eV": 4.07, "below_conduction_band_eV": 0.5}]}, "ground_state": {"method": "r²SCAN", "program": "our DFT code", "energy_above_hull_meV_per_atom": 0, "magnetic_order": "none"}, "notes_on_the_results": {"notes": ["Charges from +2 to −2 were calculated, in a supercell of 88 atoms whose images lie 10.1 Å apart. There, at one mean-value k-point, away from Γ, VASP relaxed 19 defect structures with PBEsol, and then, with r²SCAN, the best at each charge that the defect held. A relaxation stops, often at its first step in the second functional, once it is predicted to gain under 4 meV more in the first or 8 meV in the second, and that gain is counted. One that runs out of steps may have up to 50 meV left. The size correction (after Kumagai and Oba) uses a static permittivity of 7.0 to 8.1 by axis. Of three sites it is on the one that is lowest at a charge of −2, by 0.23 and 0.43 eV in PBEsol. Its other charges were started only there, and on another site its levels may differ.", "VASP then ran HSE06 on five of the defect's structures and on the perfect cell, with the atoms held. Those are the states that were stable in r²SCAN or might become so, and the hybrid hasn't tested any other charge. The valence-band top is the perfect cell's highest level, moved by r²SCAN's step from its k-point to the true top, and the gap of 4.6 eV is HSE06's by our DFT code.", "The study in r²SCAN has these doubts. The closed shell at a charge of 0 came out unstable beside a stable open one, from whose structure it wasn't started. So a lower form or spin of it may have been missed, and its energy and levels aren't settled. The hybrid ran only on its structures, so a level beside a charge of 0 isn't settled here either.", "As the Fermi level rises through the gap, the defect's charge seems to go from +2 to +1, then −1, then −2. (+2/+1) lies 2.36 eV above the valence-band top and 2.21 eV below the conduction-band bottom. (+1/−1) isn't settled, and came out 3.47 eV above the valence-band top and 1.10 eV below the conduction-band bottom. It takes more than one electron at once (negative U), and there the charge 0 lies 0.16 eV higher. (−1/−2) lies 4.07 eV above the valence-band top and 0.50 eV below the conduction-band bottom.", "Counting from the valence-band top, the study from r²SCAN's energies, in the same gap, has (+2/+1) at 2.24 eV; (+1/−1) at 3.40 eV; (−1/−2) at 4.05 eV. Not all of that study's levels are settled.", "At a charge of −2, it has 1 S at 1.61 Å and 3 Cd at 2.20 to 2.31 Å, where O had 1 S at 1.49 Å and 1 Cd at 2.40 Å, and lies 0.8 Å off the site, and one O atom has moved 0.9 Å off its site. At a charge of −1, with one unpaired electron and 73% of the atoms' spin on one C, it has 1 S at 1.63 Å and 2 Cd at 2.20 Å, where O had 1 S at 1.49 Å. At a charge of +1, with one unpaired electron and 90% of the atoms' spin on one S and two O, it has 2 O at 1.22 to 1.39 Å, where O had 1 S at 1.49 Å (of which 1 S is now 3.14 Å away), and lies 2.6 Å off the site, and one H atom has moved 1.7 Å away from the defect's site. At a charge of +2, it has 2 O at 1.25 to 1.34 Å, where O had 1 S at 1.49 Å (of which 1 S is now 2.81 Å away), and lies 2.4 Å off the site, and one H atom has moved 1.5 Å away from the defect's site.", "At a charge of +2, HSE06 leaves a force of 1.2 eV/Å, net of any in the perfect cell, on an atom, so that state might gain up to some tenths of an eV by relaxing.", "At a charge of +1 and +2 it has moved so far that it is really an interstitial beside a vacancy. Only the nearest neighbours are listed, so longer bonds may be left out.", "HSE06 often makes so wide a gap too narrow, by a few tenths of an eV or, in the widest, by over 2 eV, so levels may lie further from one edge or both than is given, and one just inside the true gap may be missed."], "on_the_method": {"known_error": "Only two deep acceptors' levels were checked, which were 0.06 and 0.13 eV deeper than measured."}}, "run_times": {"this_property": ["Our DFT code, r²SCAN single point (22 atoms, 36 k-points): 15 s on 4 vCPUs (Intel Xeon).", "Our DFT code, HSE06 single point with band energies (22 atoms, 3×3×3 k-mesh, bands at 1 k-point): 52 s on 16 vCPUs (AMD EPYC).", "Our DFT code, r²SCAN single point with band energies (22 atoms, 75 k-points, bands at 4 k-points): 21 s on 4 vCPUs (Intel Xeon).", "Our DFT code, r²SCAN DFPT Γ-point phonons, permittivity and Born charges with their ground state (22 atoms, 36 k-points, further k-points of its own for the field's response): 46 s on 16 vCPUs (AMD EPYC).", "pydefect, finite-size charge corrections, 23 runs: 2 to 3 s each on 4 vCPUs, summing to 51 s.", "Its runs, timed or not, include those on the perfect crystal, and the semilocal search for the defect's structures."]}}